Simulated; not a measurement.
{"formula": "Sr3Co3N5", "space_group": "P-1", "property": "band gap", "method": {"name": "HSE06, without phonons or spin–orbit coupling", "program": "dft", "known_error": "In our tests on 44 magnetic insulators of 3d metals, HSE06 missed the measured gap, mostly an edge of absorption, by 0.7 eV on average, and was usually too wide."}, "notes": ["Whether the gap is direct is judged in the zone of the magnetic cell, which is twice as large as the crystal's primitive cell and folds its bands.", "HSE06 can open a false gap in a magnetic chalcogenide, pnictide or intermetallic compound of V, Cr, Fe, Co or Ni that is really a metal, or make a real gap far too wide: in one of our tests three times the measured one.", "The remaining notes are on the crystal's structure and ground state.", "r²SCAN can give a metal moments that are too large, or that the real one lacks, and can choose the wrong order.", "r²SCAN puts the magnetic metals Cr, Fe and Co too low in energy beside many of their compounds, so this crystal's energy above the hull may be too high."], "caution": "The crystal's structure or ground state is in some doubt; see the notes after the results.", "values": {"band_gap_eV": 1.44, "gap_type": "indirect", "least_direct_gap_eV": 1.52}, "structure": {"cell": {"a": 5.66, "b": 7.176, "c": 8.559, "alpha": 108.55, "beta": 103.98, "gamma": 94.59}, "sites": [["Sr", "2i", 0.1697, 0.3638, 0.3728], ["Sr", "2i", 0.1541, 0.1782, 0.7046], ["Sr", "2i", 0.3126, 0.9135, 0.109], ["Co", "2i", 0.1901, 0.4584, 0.0706], ["Co", "2i", 0.41, 0.8207, 0.4732], ["Co", "2i", 0.3954, 0.6152, 0.7933], ["N", "2i", 0.1353, 0.5566, 0.8829], ["N", "2i", 0.3126, 0.2142, 0.0214], ["N", "2i", 0.2589, 0.0312, 0.4116], ["N", "2i", 0.2971, 0.7166, 0.618], ["N", "2i", 0.4303, 0.6163, 0.2775]], "relaxed_in": "r²SCAN", "starting_structure": "a calculated one from the Materials Project"}, "ground_state": {"method": "r²SCAN", "program": "dft", "energy_above_hull_meV_per_atom": 82, "band_gap_eV": 0.0, "magnetic_order": "antiferromagnetic"}, "notes_on_the_results": {"notes": ["The structure was relaxed as a metal's, since r²SCAN leaves it no gap.", "The remaining notes are on the crystal's structure and ground state.", "The crystal's relaxation moved far from the starting structure.", "Without a U, r²SCAN may turn an insulating nitride with moments into a metal: in our tests HSE06 opened a gap of over 0.3 eV in 12 of 40 such metals."]}, "run_times": {"this_property": ["HSE06 single point with band energies (44 atoms, 18 k-points, bands at 11 k-points, spin-polarised): 2.6 min on 32 vCPUs (AMD EPYC)."]}}